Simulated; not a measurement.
{"formula": "Rb2Sb2OF10", "space_group": "P2_1/c", "property": "relaxed structure and formation energy", "method": {"name": "r²SCAN", "program": "dft", "known_error": "On oxides and halides in our tests, it missed measured formation enthalpies by 0.07 eV per atom and volumes by 1% on average. Its competing phases and elements may have used any of our builds. Put on one zero, their energies agreed within 0.13 meV per atom in nine of ten, but about one magnetic run in fifty ended in another state."}, "notes": ["The values with spin–orbit coupling rest on a further run, with no atom moved. All the others leave it out.", "The hull is built from a list of measured and predicted phases of these elements, in the same method. Most of those were relaxed by a learned potential and then loosely by DFT, which in a few left the potential's cell as it was.", "A label such as Rb1 counts that element's sites, in the structure's order.", "The formation energy is relative to bcc Rb, rhombohedral Sb, O₂ molecules and F₂ molecules.", "Our list of phases has no other structure of this formula, so none was compared.", "The gap of a halide in r²SCAN is typically 25 to 35% too narrow, by our tests."], "structure": {"cell": {"a": 7.993, "b": 15.183, "c": 10.815, "beta": 129.81}, "sites": [["Rb", "4e", 0.0393, 0.0438, 0.3334], ["Rb", "4e", 0.286, 0.1822, 0.0398], ["Sb", "4e", 0.1619, 0.7411, 0.9426], ["Sb", "4e", 0.4297, 0.5733, 0.6889], ["O", "4e", 0.1985, 0.6578, 0.5656], ["F", "4e", 0.0144, 0.682, 0.0043], ["F", "4e", 0.1111, 0.2107, 0.2391], ["F", "4e", 0.0987, 0.6416, 0.8115], ["F", "4e", 0.2611, 0.5017, 0.717], ["F", "4e", 0.287, 0.7022, 0.3612], ["F", "4e", 0.3155, 0.5044, 0.5014], ["F", "4e", 0.3413, 0.512, 0.1867], ["F", "4e", 0.381, 0.1333, 0.8319], ["F", "4e", 0.44, 0.1323, 0.6124], ["F", "4e", 0.4296, 0.6888, 0.1145]], "relaxed_in": "r²SCAN", "before_relaxation": {"source": "a calculated one from the Materials Project", "space_group": "P2_1/c", "cell": {"a": 8.203, "b": 15.584, "c": 11.175, "beta": 130.25}, "sites": [["Rb", "4e", 0.035, 0.043, 0.329], ["Rb", "4e", 0.285, 0.1837, 0.0322], ["Sb", "4e", 0.1697, 0.7429, 0.9523], ["Sb", "4e", 0.4316, 0.5718, 0.6927], ["O", "4e", 0.2058, 0.6573, 0.5736], ["F", "4e", 0.0246, 0.6856, 0.014], ["F", "4e", 0.1023, 0.2096, 0.2275], ["F", "4e", 0.105, 0.6442, 0.8237], ["F", "4e", 0.2601, 0.5052, 0.7203], ["F", "4e", 0.2924, 0.7016, 0.3717], ["F", "4e", 0.3108, 0.5036, 0.5064], ["F", "4e", 0.3471, 0.5149, 0.1861], ["F", "4e", 0.3769, 0.1269, 0.8273], ["F", "4e", 0.4313, 0.1299, 0.6098], ["F", "4e", 0.4373, 0.6916, 0.1222]]}}, "values": {"formation_energy_eV_per_atom": -2.697, "energy_above_hull_meV_per_atom": 0, "cohesive_energy_eV_per_atom": 3.91, "band_gap_eV": 5.0, "gap_is_direct": true, "least_direct_gap_eV": 5.0, "density_g_per_cm3": 4.09, "volume_Å3_per_atom": 16.8, "magnetic_order": "none", "formation_energy_with_spin_orbit_eV_per_atom": -2.691, "band_gap_with_spin_orbit_eV": 5.01, "least_direct_gap_with_spin_orbit_eV": 5.01, "dimensions_of_bonding": 3, "is_polar": false, "nearest_neighbours_Å": {"Sb–F": 1.89, "Sb–O": 1.92, "Rb–F": 2.84}, "neighbours": {"Rb1": "9 F at 2.84 to 3.16 Å [1 more F at 3.74 Å]", "Rb2": "10 F at 2.87 to 3.46 Å and 1 O at 3.28 Å [1 more F at 3.61 Å]", "Sb1 and Sb2": "5 F at 1.89 to 1.92 Å and 1 O at 1.92 to 1.93 Å [SbF₅O octahedron, angles 86 to 95°]", "O": "2 Sb at 1.92 and 1.93 Å (132° apart) and 1 Rb at 3.28 Å", "F1, F3, F5, F6, F7 and F9": "1 Sb at 1.90 to 1.92 Å and 2 Rb at 2.87 to 3.16 Å", "F2": "1 Sb at 1.92 Å and 3 Rb (1 at 2.92, 1 at 3.06 and 1 at 3.26 Å)", "F4": "1 Sb at 1.90 Å and 2 Rb at 2.84 and 3.46 Å", "F8 and F10": "1 Sb at 1.89 to 1.90 Å and 1 Rb at 2.88 to 2.89 Å"}, "shortest_distances_of_other_pairs_Å": {"Sb–Sb": 3.51, "Rb–Sb": 3.88}, "lowest_mixture_of_other_formulas": [{"formula": "RbSbF6", "space_group": "R-3", "share_of_atoms": 0.533, "formation_energy_eV_per_atom": -2.789, "structure_is_from": "the Materials Project"}, {"formula": "RbSbOF4", "space_group": "P-1", "share_of_atoms": 0.467, "formation_energy_eV_per_atom": -2.589, "structure_is_from": "our own calculations"}], "energy_above_that_mixture_meV_per_atom": -1}, "notes_on_the_results": {"notes": ["DFT reaches this structure both by itself and after a learned potential has taken the relaxation's first steps. No distortion of lower symmetry was looked for, except any that an order of spins or orbitals brings, so the crystal may be unstable against one.", "Through its 1 O and 5 F, each Sb shares a corner with 1 Sb (Sb–O–Sb 132°). That count leaves out Rb.", "The relaxed crystal is itself among the listed phases, one from the Materials Project, and the Materials Project or the COD lists a sample in its space group.", "No moments survive from a start with parallel spins.", "The band gap is direct, at Γ."]}, "run_times": {"relaxation_and_ground_state": ["The learned potential PET-MAD, first guess at the structure, which DFT may not use (60 atoms): 19 s on 4 vCPUs (Intel Xeon).", "r²SCAN single point, 4 runs (60 atoms): from 10 s (8 k-points) to 39 s (8 k-points, spin-polarised) on 16 vCPUs, summing to 1.7 min.", "r²SCAN relaxation, 2 runs (60 atoms, 6 steps): 17 s (6 k-points) and 24 s (12 k-points) on 16 vCPUs (AMD EPYC).", "r²SCAN single point with band energies, 2 runs (60 atoms, 12 k-points): 16 s (bands at 5 k-points) and 78 s (bands at 48 k-points) on 16 vCPUs.", "r²SCAN+SOC single point with band energies (60 atoms, 8 k-points, bands at 11 k-points): 2.3 min on 16 vCPUs (Intel Xeon).", "Together these used 1.7 vCPU-hours."]}}